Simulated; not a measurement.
{"material": "amorphous Sb₄₈Te₃₅Se₁₇", "family": "selector and phase-change alloys", "design": {"base": "Sb", "second": "Te", "second_percent": 35, "third": "Se", "third_percent": 17, "fourth": null, "fourth_percent": 0}, "nominal_atomic_percent": {"Sb": 48.0, "Se": 17.0, "Te": 35.0}, "method": "One cell of this glass, which learned potentials quenched from the melt and DFT then relaxed. One cell's values scatter about the glass's. The melts were cooled under a load, which was chosen to bring six trial glasses near their measured densities. So fast a quench leaves more disorder than a real glass has, and the composition may really crystallise or unmix. VASP then calculated the cells in r²SCAN+rVV10 at one k-point, without spin. A learned potential proposes how the ions follow a strain or a field, and directions in which it slides are pinned. That can leave one cell's modulus a fifth too high. The moduli are Voigt's averages, an upper bound. Neighbours are counted within 0.4 Å of the sum of their covalent radii but not across four-membered rings, and their means are over the atoms. The mean bond length averages each kind of bond's median. The formation energy is from the elements' crystals and molecules, with no correction. The electrons' responses are plain r²SCAN's. The spectrum is of independent electrons on a finer mesh, with the empty bands raised by HSE06's shift. Tauc's line is fitted where α is 100,000 to 400,000 per cm. The index is at 1550 nm, from that spectrum alone. The index leaves out the defects' absorption, below the Tauc gap or under 0.25 eV in r²SCAN. A nearly gapless cell's index can be a fifth from the others'.", "check_against_measurements": {"summary": "Against measurements on chalcogenide films and glasses, this method's mean error, and its root-mean-square error in a change, were: density 3% low and 4% (32 cases, and 1 with no value); Young's modulus 14% low and 20% (32 cases); index 7% high and 11% (18 cases); dielectric constant κ 4% high and 24% (8 cases, and 2 with no value); Tauc gap 22% low and 29% (27 cases). Over amorphous materials of all sorts, they were 1% high and 2% for 50 bond lengths, and 1% high and 13% for 53 coordination numbers. Between like materials the Tauc gap did no better than predicting no change. There were too few cases to judge dielectric constant κ. No formation energy or thermal conductivity was compared.", "properties": {"density": {"bar": "met", "least_change_taken_as_resolved": "10%"}, "Young's modulus": {"bar": "missed, with an error in a change of 20%, against a bar of 13% and 44% for predicting no change", "least_change_taken_as_resolved": "22%"}, "refractive index": {"bar": "missed, with an error in a change of 11%, against a bar of 3.5% and 22% for predicting no change", "least_change_taken_as_resolved": "13%"}, "mean bond length": {"bar": "missed, with an error in a change of 2.7% among films, against a bar of 2% and 22% for predicting no change", "least_change_taken_as_resolved": "4%"}, "mean coordination number": {"bar": "missed, with an error in a change of 13% (15% among films), against a bar of 10% and 69% for predicting no change", "least_change_taken_as_resolved": "17%"}}, "failed": {"Tauc gap, between like materials": "an error in a change of 29%, against a bar of 9% and 24% for predicting no change"}}, "atoms_in_the_cell": {"Sb": 48, "Se": 17, "Te": 35}, "density_g_per_cm3": 5.608, "youngs_modulus_gpa": 18.828, "mean_coordination": 2.6, "mean_bond_length_angstrom": 2.817, "formation_energy_ev_per_atom": -0.03, "bulk_modulus_gpa": 13.928, "shear_modulus_gpa": 7.385, "failures": [], "structure_from_the_learned_potential": {"cubic_cell_side_angstrom": 14.83, "positions_angstrom": {"Sb": [[14.079, 8.694, 10.137], [7.713, 3.378, 3.739], [5.652, 4.732, 8.973], [2.868, 4.928, 12.094], [7.866, 8.148, 10.746], [13.299, 2.418, 8.116], [14.557, 9.329, 12.916], [2.703, 14.176, 2.197], [9.507, 11.881, 14.283], [11.74, 0.258, 3.66], [13.929, 3.525, 13.499], [2.806, 9.873, 0.68], [7.073, 7.371, 3.313], [7.007, 2.221, 14.575], [14.706, 1.317, 4.519], [3.933, 2.299, 5.046], [10.079, 5.002, 10.167], [13.276, 5.26, 2.498], [6.006, 11.149, 1.05], [11.142, 8.633, 7.673], [12.906, 5.742, 10.645], [3.697, 9.27, 8.94], [9.628, 12.23, 9.598], [4.113, 10.249, 5.109], [14.828, 3.714, 6.027], [13.011, 13.13, 7.547], [12.529, 7.368, 13.585], [0.435, 10.093, 3.961], [1.012, 1.228, 11.086], [11.47, 11.201, 2.702], [13.806, 9.698, 6.994], [0.601, 13.671, 13.252], [5.376, 13.292, 7.867], [6.839, 14.333, 11.672], [8.169, 1.664, 6.149], [9.634, 1.086, 0.278], [10.125, 2.263, 11.133], [3.82, 11.408, 11.845], [0.066, 7.082, 6.601], [13.379, 11.862, 12.274], [1.12, 2.362, 2.188], [5.366, 7.264, 14.365], [13.256, 2.669, 1.291], [7.457, 9.803, 6.849], [4.294, 4.775, 2.313], [7.844, 13.508, 1.235], [10.576, 5.909, 1.647], [3.595, 5.502, 6.985]], "Se": [[5.811, 14.789, 14.149], [2.887, 12.222, 14.156], [8.901, 3.58, 7.544], [4.054, 7.405, 1.852], [7.065, 5.494, 1.517], [4.724, 4.79, 13.941], [5.585, 1.511, 6.92], [5.318, 4.891, 4.847], [1.724, 4.67, 3.263], [11.718, 13.779, 9.694], [11.878, 12.454, 0.435], [4.01, 3.252, 10.459], [2.577, 3.033, 7.217], [5.026, 8.297, 6.902], [11.474, 8.302, 0.928], [2.899, 11.659, 2.983], [9.896, 2.522, 2.542]], "Te": [[1.761, 6.992, 9.024], [6.356, 12.225, 5.289], [6.443, 11.0, 13.015], [8.761, 6.11, 12.461], [10.083, 11.323, 6.905], [7.972, 14.425, 8.67], [7.294, 2.365, 11.515], [12.369, 5.751, 7.868], [4.002, 14.092, 10.699], [1.896, 2.626, 13.549], [10.623, 3.421, 13.668], [5.158, 7.034, 10.62], [9.793, 14.026, 12.506], [0.057, 9.513, 1.214], [2.586, 11.419, 7.178], [12.236, 3.837, 4.742], [13.331, 0.741, 12.234], [13.392, 12.711, 4.151], [12.854, 8.534, 4.526], [9.494, 13.1, 3.62], [2.258, 14.566, 5.009], [8.339, 7.152, 8.173], [2.125, 7.921, 4.644], [9.622, 6.555, 4.264], [0.265, 0.175, 8.182], [0.267, 3.841, 9.962], [11.348, 0.433, 6.451], [8.153, 9.444, 1.634], [11.21, 9.254, 10.437], [6.015, 1.45, 2.614], [6.4, 10.934, 9.277], [0.049, 6.102, 14.494], [0.294, 11.53, 10.012], [3.013, 8.379, 13.014], [0.025, 13.905, 1.208]]}}, "structure_relaxed_by_dft": {"cubic_cell_side_angstrom": 15.111, "positions_angstrom": {"Sb": [[14.587, 9.262, 10.481], [7.712, 3.281, 3.796], [5.689, 4.892, 9.117], [3.088, 5.218, 12.228], [7.792, 8.27, 11.194], [13.424, 2.397, 8.145], [14.818, 9.734, 13.336], [2.72, 14.376, 2.354], [9.8, 12.122, 14.493], [11.925, 0.204, 3.614], [14.377, 3.897, 13.791], [2.971, 10.129, 0.893], [7.312, 7.466, 3.294], [6.96, 2.178, 14.98], [14.88, 1.289, 4.396], [4.013, 2.41, 5.362], [9.995, 5.106, 10.424], [13.495, 5.303, 2.619], [6.266, 11.275, 1.232], [11.428, 8.805, 7.648], [12.715, 6.164, 10.644], [3.805, 9.523, 8.911], [9.867, 12.609, 9.947], [4.26, 10.199, 5.11], [14.812, 3.681, 5.967], [13.007, 13.466, 7.538], [13.042, 7.528, 13.908], [0.501, 10.289, 4.171], [1.004, 1.542, 11.09], [11.723, 11.412, 2.694], [14.096, 9.811, 7.127], [0.542, 14.031, 13.613], [5.646, 13.662, 8.199], [6.912, 14.726, 11.888], [8.135, 1.653, 6.194], [9.665, 1.078, 0.327], [10.277, 2.357, 11.448], [4.001, 11.156, 12.44], [15.101, 7.164, 6.726], [13.53, 12.252, 12.727], [1.178, 2.342, 2.133], [5.676, 7.275, 14.892], [13.579, 2.799, 1.19], [7.689, 10.071, 6.986], [4.357, 4.766, 2.324], [8.068, 13.623, 1.214], [10.901, 6.092, 1.544], [3.56, 5.635, 7.151]], "Se": [[5.797, 15.071, 14.332], [2.988, 12.345, 14.525], [9.346, 3.42, 7.492], [4.098, 7.396, 1.954], [7.215, 5.665, 1.415], [4.91, 4.93, 14.082], [5.707, 1.821, 7.302], [5.415, 4.832, 4.792], [1.946, 4.481, 3.449], [11.938, 14.157, 9.822], [12.101, 12.809, 0.446], [4.121, 3.431, 10.641], [2.472, 3.208, 7.343], [5.229, 8.416, 7.004], [11.821, 8.471, 0.865], [2.943, 11.868, 3.127], [10.062, 2.221, 2.667]], "Te": [[1.85, 7.108, 9.007], [6.531, 12.004, 5.136], [6.66, 11.139, 13.474], [8.869, 6.225, 12.809], [10.337, 11.544, 7.157], [8.246, 14.72, 8.918], [7.452, 2.456, 11.776], [12.382, 5.783, 7.899], [4.296, 14.363, 10.616], [1.935, 2.897, 13.607], [10.805, 3.331, 14.036], [5.147, 7.18, 10.764], [10.04, 14.258, 12.687], [0.191, 9.819, 1.361], [2.754, 11.527, 7.106], [12.229, 3.854, 4.733], [13.788, 0.873, 12.537], [13.584, 12.83, 4.223], [13.031, 8.816, 4.635], [9.665, 13.267, 3.571], [2.085, 14.862, 5.114], [8.589, 7.478, 8.647], [2.007, 7.898, 4.71], [9.898, 6.65, 4.116], [0.096, 0.159, 8.269], [15.067, 3.947, 10.051], [11.439, 0.469, 6.416], [8.37, 9.457, 1.557], [11.684, 9.109, 10.546], [6.0, 1.406, 2.602], [6.553, 11.179, 9.397], [0.26, 6.313, 15.014], [0.168, 11.985, 10.381], [3.113, 8.618, 13.424], [0.042, 14.188, 1.294]]}}, "run_times": ["melt and quench on a learned NEP in LAMMPS, and an anneal on PET-MAD-S 1.6, 6 runs (100 atoms): 868 to 1,417 s each on 4 vCPUs (AMD EPYC, Intel Xeon).", "r²SCAN+rVV10 relaxation in VASP, 5 runs (100 atoms): 673 to 1,183 s each on 16 vCPUs (AMD EPYC).", "r²SCAN response to a field in VASP, 3 runs (100 atoms): 1,954 to 9,002 s each on 16 vCPUs (AMD EPYC, Intel Xeon).", "r²SCAN+rVV10 elastic constants in VASP, 5 runs (100 atoms): 941 to 1,821 s each on 16 vCPUs (AMD EPYC, Intel Xeon).", "HSE06 levels in VASP, 3 runs (100 atoms): 227 to 281 s each on 16 vCPUs (AMD EPYC).", "r²SCAN optical spectrum in VASP, 3 runs (100 atoms): 594 to 739 s each on 16 vCPUs (AMD EPYC, Intel Xeon).", "r²SCAN+rVV10 force constants in VASP, 2 runs (100 atoms): 589 to 597 s each on 16 vCPUs (AMD EPYC, Intel Xeon)."]}